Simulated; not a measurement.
{"material": "Al₀.₃₁₂₅Ga₀.₆₈₇₅N/Al₀.₉₃₇₅Ga₀.₀₆₂₅N on GaN(0001)", "family": "junctions of wurtzite nitrides and oxides", "design": {"substrate": "GaN", "face": "0001", "first": "Al0.3125Ga0.6875N", "second": "Al0.9375Ga0.0625N"}, "junction": "Al₀.₃₁₂₅Ga₀.₆₈₇₅N/Al₀.₉₃₇₅Ga₀.₀₆₂₅N on GaN(0001)", "substrate": "GaN", "face": "0001", "method": "VASP. Each layer is strained to the substrate's lattice and relaxed in r²SCAN+rVV10. Its band edges are HSE06's, plus the shift that spin–orbit coupling gives the valence edge in r²SCAN. A superlattice of the two, relaxed in r²SCAN, lines them up. An alloy's conduction edge is the centre of its lowest unfolded valley.", "check_against_measurements": {"summary": "Against ten measured wurtzite junctions, all with GaN or ZnO as one side, changes in the barrier for holes were worse than predicting none. That comes from ScAlN on GaN, which missed a second-hand value (Jin et al., 2020, as quoted by Lonergan et al., 2026) by 0.79 eV. Our DFT code gives the same barrier within 0.01, and the cause is unchecked. Scandium was left out of these rules after that was seen. The other nine missed by 0.07 on average, where their measured barriers average only 0.11 and none is over 0.25, so they miss the bar too. Of four barriers for electrons, two came out at about half the measured value, and one at over twice it. Larger barriers are unchecked, and the gaps weren't scored.", "properties": {"barrier for electrons": {"bar": "missed, with only four measured junctions against the six needed, which were 0.18 eV off on barriers that average 0.33", "least_change_taken_as_resolved": "0.35 eV"}, "barrier for holes": {"bar": "missed, with an error in a change of 0.25 eV, or 0.09 without one junction with scandium, where predicting no change has 0.17 and the bar is half of that", "least_change_taken_as_resolved": "0.35 eV"}}, "failed": {"barrier for holes, counting one junction with scandium, which was then left out of the family": "an error in a change of 0.25 eV, against a bar of 0.09 and 0.17 for predicting no change"}}, "limits": "The atoms are at rest and the interfaces abrupt. Each layer is taken as coherent and uniform, whether or not it could be grown so. This method's gaps are mostly too small, by up to about 0.3 eV in cubic III–V compounds, 0.5 in cubic II–VI ones and 0.9 in ZnO, so it can close a narrow gap that is really open. On this polar face the layers' polarisation gives them fields. The barriers are the steps at the interfaces, without those. An alloy's small cell can split its top valence bands without any strain, which lifts its valence edge. The small cell also mixes the valleys, so the conduction edge can lie 0.3 eV above the cell's lowest level, and is then uncertain by about 0.1. The line-up is the mean over two cuts of the alloy's cell, of which the first is shown.", "definition": "A barrier is the step in energy that a carrier meets in passing from the first layer into the second, as the mean of the superlattice's two interfaces. For electrons it is the second layer's conduction edge less the first's, and for holes the first layer's valence edge less the second's.", "barriers_eV": {"HSE06": {"electrons": 0.887, "holes": 0.247}, "HSE06 with spin–orbit coupling": {"electrons": 0.887, "holes": 0.248}}, "alignment_as_calculated": "of type I, with both carriers in the first layer, though its smaller barrier is near enough to zero for the method's error to change the type", "fields_along_0001_in_the_superlattices_layers_MV_per_cm": [-4.2, 4.2], "first_layer": {"material": "Al0.3125Ga0.6875N", "cell": "one special quasirandom structure of 32 atoms", "unstrained_a_by_Vegards_law_A": 3.157, "mean_strain_in_plane_percent": 0.79, "strain_along_growth_axis_percent": -0.25, "mean_tensile_stress_in_plane_GPa": 3.8, "mean_bond_lengths_A": {"Al–N": 1.904, "Ga–N": 1.953}, "band_gap_eV": {"HSE06": 3.796, "HSE06 with spin–orbit coupling": 3.795}, "HSE06_valleys_above_conduction_edge_eV": {"Γ": [0.0], "U": [1.82, 1.82, 1.81], "K": [2.54], "M": [2.58, 2.58, 2.59]}, "r2SCAN_splitting_of_top_two_valence_bands_by_strain_and_the_cells_low_symmetry_eV": 0.028, "structure_before_relaxing": {"cell_A": [[6.364, 0.0, 0.0], [-3.182, 5.511, 0.0], [0.0, 0.0, 10.182]], "symbols": ["Al", "N", "Ga", "N", "Al", "N", "Ga", "N", "Al", "N", "Ga", "N", "Ga", "N", "Ga", "N", "Ga", "N", "Al", "N", "Ga", "N", "Ga", "N", "Al", "N", "Ga", "N", "Ga", "N", "Ga", "N"], "positions_A": [[0.0, 1.837, 1.273], [0.0, 1.837, 3.182], [1.591, 0.919, 3.818], [1.591, 0.919, 0.636], [0.0, 1.837, 6.364], [0.0, 1.837, 8.273], [1.591, 0.919, 8.909], [1.591, 0.919, 5.727], [-1.591, 4.593, 1.273], [-1.591, 4.593, 3.182], [0.0, 3.674, 3.818], [0.0, 3.674, 0.636], [-1.591, 4.593, 6.364], [-1.591, 4.593, 8.273], [0.0, 3.674, 8.909], [0.0, 3.674, 5.727], [3.182, 1.837, 1.273], [3.182, 1.837, 3.182], [4.773, 0.919, 3.818], [4.773, 0.919, 0.636], [3.182, 1.837, 6.364], [3.182, 1.837, 8.273], [4.773, 0.919, 8.909], [4.773, 0.919, 5.727], [1.591, 4.593, 1.273], [1.591, 4.593, 3.182], [3.182, 3.674, 3.818], [3.182, 3.674, 0.636], [1.591, 4.593, 6.364], [1.591, 4.593, 8.273], [3.182, 3.674, 8.909], [3.182, 3.674, 5.727]]}, "structure_after_relaxing": {"cell_A": [[6.364, 0.0, 0.0], [-3.182, 5.511, 0.0], [0.0, 0.0, 10.204]], "symbols": ["Al", "N", "Ga", "N", "Al", "N", "Ga", "N", "Al", "N", "Ga", "N", "Ga", "N", "Ga", "N", "Ga", "N", "Al", "N", "Ga", "N", "Ga", "N", "Al", "N", "Ga", "N", "Ga", "N", "Ga", "N"], "positions_A": [[-0.003, 1.836, 1.273], [-0.037, 1.817, 3.164], [1.582, 0.918, 3.806], [1.553, 0.902, 0.685], [-0.005, 1.835, 6.351], [-0.003, 1.839, 8.25], [1.581, 0.923, 8.928], [1.556, 0.937, 5.763], [-1.589, 4.593, 1.259], [-1.589, 4.595, 3.149], [-0.0, 3.672, 3.796], [0.002, 3.67, 0.707], [-1.587, 4.592, 6.366], [-1.588, 4.591, 8.317], [0.002, 3.665, 8.939], [0.001, 3.634, 5.753], [3.185, 1.833, 1.273], [3.216, 1.814, 3.225], [4.781, 0.917, 3.802], [4.812, 0.899, 0.68], [3.189, 1.832, 6.354], [3.184, 1.836, 8.313], [4.782, 0.921, 8.93], [4.812, 0.937, 5.706], [1.589, 4.596, 1.271], [1.587, 4.636, 3.169], [3.181, 3.681, 3.795], [3.179, 3.713, 0.695], [1.589, 4.599, 6.356], [1.588, 4.593, 8.307], [3.18, 3.676, 8.939], [3.183, 3.677, 5.742]]}}, "second_layer": {"material": "Al0.9375Ga0.0625N", "cell": "one special quasirandom structure of 32 atoms", "unstrained_a_by_Vegards_law_A": 3.107, "mean_strain_in_plane_percent": 2.41, "strain_along_growth_axis_percent": -1.36, "mean_tensile_stress_in_plane_GPa": 10.8, "mean_bond_lengths_A": {"Al–N": 1.912, "Ga–N": 1.963}, "band_gap_eV": {"HSE06": 4.93, "HSE06 with spin–orbit coupling": 4.93}, "HSE06_valleys_above_conduction_edge_eV": {"Γ": [0.0], "U": [1.12, 1.12, 1.12], "K": [1.41], "M": [1.65, 1.65, 1.65]}, "r2SCAN_splitting_of_top_two_valence_bands_by_strain_and_the_cells_low_symmetry_eV": 0.452, "structure_before_relaxing": {"cell_A": [[6.364, 0.0, 0.0], [-3.182, 5.511, 0.0], [0.0, 0.0, 9.824]], "symbols": ["Al", "N", "Al", "N", "Al", "N", "Al", "N", "Al", "N", "Al", "N", "Al", "N", "Al", "N", "Al", "N", "Al", "N", "Al", "N", "Al", "N", "Al", "N", "Al", "N", "Al", "N", "Ga", "N"], "positions_A": [[0.0, 1.837, 1.228], [0.0, 1.837, 3.07], [1.591, 0.919, 3.684], [1.591, 0.919, 0.614], [0.0, 1.837, 6.14], [0.0, 1.837, 7.982], [1.591, 0.919, 8.596], [1.591, 0.919, 5.526], [-1.591, 4.593, 1.228], [-1.591, 4.593, 3.07], [0.0, 3.674, 3.684], [0.0, 3.674, 0.614], [-1.591, 4.593, 6.14], [-1.591, 4.593, 7.982], [0.0, 3.674, 8.596], [0.0, 3.674, 5.526], [3.182, 1.837, 1.228], [3.182, 1.837, 3.07], [4.773, 0.919, 3.684], [4.773, 0.919, 0.614], [3.182, 1.837, 6.14], [3.182, 1.837, 7.982], [4.773, 0.919, 8.596], [4.773, 0.919, 5.526], [1.591, 4.593, 1.228], [1.591, 4.593, 3.07], [3.182, 3.674, 3.684], [3.182, 3.674, 0.614], [1.591, 4.593, 6.14], [1.591, 4.593, 7.982], [3.182, 3.674, 8.596], [3.182, 3.674, 5.526]]}, "structure_after_relaxing": {"cell_A": [[6.364, 0.0, 0.0], [-3.182, 5.511, 0.0], [0.0, 0.0, 9.831]], "symbols": ["Al", "N", "Al", "N", "Al", "N", "Al", "N", "Al", "N", "Al", "N", "Al", "N", "Al", "N", "Al", "N", "Al", "N", "Al", "N", "Al", "N", "Al", "N", "Al", "N", "Al", "N", "Ga", "N"], "positions_A": [[0.0, 1.837, 1.197], [0.0, 1.837, 3.101], [1.589, 0.92, 3.656], [1.591, 0.918, 0.647], [0.0, 1.837, 6.111], [0.0, 1.837, 8.022], [1.591, 0.919, 8.57], [1.588, 0.92, 5.556], [-1.586, 4.596, 1.208], [-1.588, 4.595, 3.11], [0.0, 3.672, 3.656], [0.0, 3.675, 0.647], [-1.589, 4.594, 6.1], [-1.556, 4.613, 8.0], [-0.0, 3.674, 8.57], [0.0, 3.671, 5.556], [3.182, 1.831, 1.208], [3.182, 1.833, 3.11], [4.775, 0.92, 3.656], [4.773, 0.918, 0.647], [3.182, 1.835, 6.1], [3.182, 1.796, 8.0], [4.773, 0.919, 8.57], [4.776, 0.92, 5.556], [1.586, 4.596, 1.208], [1.588, 4.595, 3.11], [3.182, 3.674, 3.651], [3.182, 3.674, 0.704], [1.589, 4.594, 6.1], [1.556, 4.613, 8.0], [3.182, 3.674, 8.572], [3.182, 3.674, 5.557]]}}, "superlattice_before_relaxing": {"cell_A": [[6.364, 0.0, 0.0], [-3.182, 5.511, 0.0], [0.0, 0.0, 30.052]], "symbols": ["Al", "N", "Ga", "N", "Al", "N", "Ga", "N", "Al", "N", "Ga", "N", "Ga", "N", "Ga", "N", "Ga", "N", "Al", "N", "Ga", "N", "Ga", "N", "Al", "N", "Ga", "N", "Ga", "N", "Ga", "N", "Al", "N", "Ga", "N", "Al", "N", "Ga", "N", "Ga", "N", "Al", "N", "Al", "N", "Ga", "N", "Al", "N", "Al", "N", "Al", "N", "Al", "N", "Al", "N", "Al", "N", "Al", "N", "Al", "N", "Al", "N", "Al", "N", "Al", "N", "Al", "N", "Al", "N", "Al", "N", "Al", "N", "Ga", "N", "Al", "N", "Al", "N", "Al", "N", "Al", "N", "Al", "N", "Al", "N", "Al", "N", "Al", "N"], "positions_A": [[-0.003, 1.836, 1.273], [-0.037, 1.817, 3.164], [1.582, 0.918, 3.806], [1.553, 0.902, 0.685], [-0.005, 1.835, 6.351], [-0.003, 1.839, 8.25], [1.581, 0.923, 8.928], [1.556, 0.937, 5.763], [-1.589, 4.593, 1.259], [-1.589, 4.595, 3.149], [-0.0, 3.672, 3.796], [0.002, 3.67, 0.707], [-1.587, 4.592, 6.366], [-1.588, 4.591, 8.317], [0.002, 3.665, 8.939], [0.001, 3.634, 5.753], [3.185, 1.833, 1.273], [3.216, 1.814, 3.225], [4.781, 0.917, 3.802], [4.812, 0.899, 0.68], [3.189, 1.832, 6.354], [3.184, 1.836, 8.313], [4.782, 0.921, 8.93], [4.812, 0.937, 5.706], [1.589, 4.596, 1.271], [1.587, 4.636, 3.169], [3.181, 3.681, 3.795], [3.179, 3.713, 0.695], [1.589, 4.599, 6.356], [1.588, 4.593, 8.307], [3.18, 3.676, 8.939], [3.183, 3.677, 5.742], [-0.003, 1.836, 11.477], [-0.037, 1.817, 13.369], [1.582, 0.918, 14.011], [1.553, 0.902, 10.889], [-1.589, 4.593, 11.464], [-1.589, 4.595, 13.353], [-0.0, 3.672, 14.0], [0.002, 3.67, 10.911], [3.185, 1.833, 11.477], [3.216, 1.814, 13.429], [4.781, 0.917, 14.006], [4.812, 0.899, 10.884], [1.589, 4.596, 11.475], [1.587, 4.636, 13.373], [3.181, 3.681, 13.999], [3.179, 3.713, 10.899], [0.0, 1.837, 16.503], [0.0, 1.837, 18.407], [1.589, 0.92, 18.962], [1.591, 0.918, 15.953], [0.0, 1.837, 21.418], [0.0, 1.837, 23.328], [1.591, 0.919, 23.877], [1.588, 0.92, 20.862], [-1.586, 4.596, 16.515], [-1.588, 4.595, 18.416], [0.0, 3.672, 18.962], [0.0, 3.675, 15.953], [-1.589, 4.594, 21.406], [-1.556, 4.613, 23.306], [0.0, 3.674, 23.877], [0.0, 3.671, 20.862], [3.182, 1.831, 16.515], [3.182, 1.833, 18.416], [4.775, 0.92, 18.962], [4.773, 0.918, 15.953], [3.182, 1.835, 21.406], [3.182, 1.796, 23.306], [4.773, 0.919, 23.877], [4.776, 0.92, 20.862], [1.586, 4.596, 16.515], [1.588, 4.595, 18.416], [3.182, 3.674, 18.957], [3.182, 3.674, 16.011], [1.589, 4.594, 21.406], [1.556, 4.613, 23.306], [3.182, 3.674, 23.878], [3.182, 3.674, 20.864], [0.0, 1.837, 26.334], [0.0, 1.837, 28.238], [1.589, 0.92, 28.792], [1.591, 0.918, 25.784], [-1.586, 4.596, 26.345], [-1.588, 4.595, 28.247], [0.0, 3.672, 28.792], [0.0, 3.675, 25.784], [3.182, 1.831, 26.345], [3.182, 1.833, 28.247], [4.775, 0.92, 28.792], [4.773, 0.918, 25.784], [1.586, 4.596, 26.345], [1.588, 4.595, 28.247], [3.182, 3.674, 28.787], [3.182, 3.674, 25.841]]}, "superlattice_after_relaxing": {"cell_A": [[6.364, 0.0, 0.0], [-3.182, 5.511, 0.0], [0.0, 0.0, 30.052]], "symbols": ["Al", "N", "Ga", "N", "Al", "N", "Ga", "N", "Al", "N", "Ga", "N", "Ga", "N", "Ga", "N", "Ga", "N", "Al", "N", "Ga", "N", "Ga", "N", "Al", "N", "Ga", "N", "Ga", "N", "Ga", "N", "Al", "N", "Ga", "N", "Al", "N", "Ga", "N", "Ga", "N", "Al", "N", "Al", "N", "Ga", "N", "Al", "N", "Al", "N", "Al", "N", "Al", "N", "Al", "N", "Al", "N", "Al", "N", "Al", "N", "Al", "N", "Al", "N", "Al", "N", "Al", "N", "Al", "N", "Al", "N", "Al", "N", "Ga", "N", "Al", "N", "Al", "N", "Al", "N", "Al", "N", "Al", "N", "Al", "N", "Al", "N", "Al", "N"], "positions_A": [[-0.003, 1.835, 1.249], [-0.037, 1.816, 3.15], [1.581, 0.918, 3.784], [1.556, 0.901, 0.67], [-0.005, 1.836, 6.336], [-0.003, 1.84, 8.245], [1.581, 0.924, 8.916], [1.555, 0.937, 5.753], [-1.59, 4.592, 1.24], [-1.589, 4.594, 3.138], [0.001, 3.67, 3.773], [0.002, 3.672, 0.687], [-1.586, 4.593, 6.348], [-1.588, 4.592, 8.312], [0.002, 3.666, 8.929], [0.001, 3.634, 5.744], [3.185, 1.834, 1.258], [3.217, 1.814, 3.218], [4.783, 0.916, 3.783], [4.809, 0.898, 0.661], [3.189, 1.832, 6.335], [3.184, 1.836, 8.308], [4.782, 0.921, 8.919], [4.813, 0.938, 5.697], [1.59, 4.596, 1.25], [1.589, 4.635, 3.157], [3.181, 3.681, 3.775], [3.18, 3.713, 0.669], [1.589, 4.599, 6.338], [1.588, 4.594, 8.303], [3.18, 3.677, 8.926], [3.183, 3.677, 5.734], [-0.003, 1.837, 11.473], [-0.037, 1.817, 13.377], [1.585, 0.916, 14.005], [1.552, 0.903, 10.89], [-1.59, 4.594, 11.454], [-1.591, 4.594, 13.352], [-0.0, 3.676, 13.995], [0.003, 3.67, 10.914], [3.184, 1.835, 11.466], [3.216, 1.818, 13.431], [4.778, 0.916, 14.001], [4.812, 0.9, 10.886], [1.589, 4.597, 11.466], [1.59, 4.636, 13.374], [3.181, 3.682, 14.0], [3.179, 3.714, 10.898], [-0.006, 1.835, 16.505], [-0.003, 1.836, 18.401], [1.59, 0.92, 18.962], [1.588, 0.916, 15.971], [0.0, 1.837, 21.429], [0.0, 1.837, 23.334], [1.591, 0.918, 23.897], [1.589, 0.921, 20.859], [-1.591, 4.592, 16.518], [-1.591, 4.592, 18.412], [0.001, 3.672, 18.965], [-0.001, 3.675, 15.965], [-1.589, 4.594, 21.417], [-1.556, 4.613, 23.313], [-0.0, 3.674, 23.895], [0.001, 3.671, 20.86], [3.188, 1.835, 16.5], [3.185, 1.836, 18.401], [4.773, 0.919, 18.968], [4.776, 0.917, 15.913], [3.181, 1.834, 21.42], [3.182, 1.796, 23.315], [4.773, 0.918, 23.896], [4.775, 0.92, 20.862], [1.591, 4.599, 16.506], [1.59, 4.596, 18.405], [3.181, 3.673, 18.965], [3.183, 3.678, 15.971], [1.588, 4.594, 21.42], [1.556, 4.613, 23.315], [3.182, 3.674, 23.902], [3.181, 3.673, 20.865], [-0.0, 1.838, 26.361], [0.0, 1.839, 28.26], [1.588, 0.918, 28.829], [1.591, 0.917, 25.8], [-1.585, 4.595, 26.376], [-1.586, 4.593, 28.272], [0.001, 3.672, 28.836], [-0.001, 3.674, 25.797], [3.182, 1.83, 26.377], [3.181, 1.833, 28.274], [4.776, 0.917, 28.824], [4.772, 0.918, 25.799], [1.584, 4.595, 26.373], [1.586, 4.592, 28.267], [3.18, 3.676, 28.823], [3.182, 3.674, 25.859]]}, "run_times": ["r²SCAN+rVV10 relaxation of a strained layer in VASP, 2 runs (32 atoms): 610 to 912 s each on 16 vCPUs (AMD EPYC).", "r²SCAN and HSE06 levels of a strained layer in VASP, 2 runs (32 atoms): 919 to 1,461 s each on 16 vCPUs (AMD EPYC).", "r²SCAN levels of a strained layer, without and with spin–orbit coupling, in VASP, 2 runs (32 atoms): 370 to 455 s each on 16 vCPUs (AMD EPYC, Intel Xeon).", "r²SCAN relaxation of the superlattice in VASP, 2 runs (96 atoms): 594 to 1,865 s each on 60 vCPUs (AMD EPYC)."]}